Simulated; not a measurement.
{"material": "hydrogenated amorphous silicon, with 10% H", "defect": "Al in place of Si", "method": "These results are calculated by density functional theory, in the hybrid HSE06 unless a key names another functional. The film is modelled by 6 periodic cells, with no surface, which were chosen from 20 for a low energy, a wide gap and few dangling bonds. First learned NEP potentials quenched them from the melt at about 20 K/ps and a chosen density, with springs against gas molecules, and the learned PET-MAD-S 1.6 annealed those. r²SCAN then aged each by keeping whichever of over 100 local disturbances lowered it, and r²SCAN+rVV10 relaxed it to zero stress. Plain r²SCAN then relaxed its atoms once more. Each site is a random Si atom of a cell. The film only relaxes about the defect, and isn't melted or annealed with it, so an impurity that was there during growth may be bonded otherwise. A plane-wave PAW code relaxed each charge at fixed volume and spin, first in r²SCAN (500 eV) from distorted starts and from the neighbouring charges' structures, and then in HSE06 (450 eV) from the best of those, at Γ. Spin–orbit coupling and zero-point motion are left out. Charged cells have Kumagai and Oba's correction, and vertical levels that of Gake et al., both in our own code, with the film's dielectric constants from perturbation theory in r²SCAN, at Γ in one to three of its cells.", "known_error": "The cell's size and the search weren't tested for this film. In oxides and nitrides each moved a site's level in HSE06 by about 0.2 eV. Three of its six cells have a three-fold Si of their own, and HSE06 gaps about 0.35 eV narrower. A state with no unpaired electron may hold its pair away from any added defect.", "check_against_measurements": "Only one quantity was checked in this film. In HSE06, the U of the dangling bond that an H vacancy leaves was 0.15 eV, with a standard deviation of 0.24 over four sites, against about 0.3 from spin resonance.", "definitions": "A level is the Fermi level at which two relaxed charges are equal in energy, whatever barrier lies between them. A vertical level keeps the atoms of its first charge, and has no attraction between electron and hole. Each method's edges are its own highest filled and lowest empty levels of the same cell with nothing added. They can be tail states, and they and the film's own traps can lie on the miscoordinated atoms that a fast quench leaves. U is the level at which a charge gains an electron less that at which it loses one. It is given only at sites where every carrier is on or beside the defect, and the spin on the Al changes in both steps with no bond between anions made or broken, so its mean needn't be the difference of the mean levels. A carrier counts as spread if under about half of it lies in a sphere of 15 atoms' volume. So small a cell can't hold a shallow, hydrogen-like state. A state with no unpaired electron is spin-restricted. Each method has its own state of each charge, which is the lowest that it found, except that one with a spread carrier has to be 0.7 eV lower to count, and one with a carrier trapped elsewhere 0.5 eV. Charges that weren't tried can be lower, as the film itself can trap further carriers. A bond is any contact within 0.45 Å of the covalent radii's sum that no third atom bridges at over 80°. Formation energies have the Fermi level at the method's own valence edge, and exchange atoms with fcc Al and Si. They leave out what the glass itself gained, where undoing the defect shows a gain. An atom's spin or share is that in its Voronoi cell.", "charges_tried": ["0", "−1"], "site": "4 of 6", "place_angstrom": [8.01, 9.64, 10.96], "bonds_of_the_Si_that_was_there_in_r2scan": "Si at 2.33, Si at 2.40, Si at 2.43, Si at 2.45 Å", "the_host_cells_atoms_by_number_of_bonds_in_r2scan": {"H": {"1": 11, "2": 1}, "Si": {"3": 1, "4": 107}}, "structure_before_relaxing_made_from_the_r2scan_host": {"lattice_angstrom": [[13.581, -0.206, 0.248], [-0.207, 13.053, -0.14], [0.248, -0.138, 13.376]], "positions_angstrom": {"H1": [2.17, 3.39, 1.08], "H2": [5.77, 2.52, 12.48], "H3": [12.28, 5.28, 12.33], "H4": [12.05, 3.22, 13.26], "H5": [5.74, 3.23, 9.55], "H6": [14.15, -0.77, 11.15], "H7": [0.99, 3.42, 12.74], "H8": [5.94, 6.22, 11.55], "H9": [10.43, 5.16, 1.02], "H10": [8.73, 6.18, 11.32], "H11": [5.93, 4.33, 0.89], "H12": [11.37, 7.26, 12.55], "Si13": [7.59, 6.58, 8.43], "Si14": [2.72, 5.89, 11.9], "Si15": [2.34, 10.78, 8.8], "Si16": [9.58, 8.29, 5.12], "Si17": [10.47, 1.84, 9.21], "Si18": [8.35, 0.92, 6.34], "Si19": [11.95, 1.81, 3.54], "Si20": [11.71, 10.77, 2.85], "Si21": [4.75, 9.83, 0.87], "Si22": [0.21, 11.81, 2.13], "Si23": [5.7, 9.94, 6.68], "Si24": [9.87, 0.79, 2.88], "Si25": [13.63, 0.85, 2.16], "Si26": [2.68, 3.0, 4.03], "Si27": [4.67, 10.69, 8.64], "Si28": [2.03, 8.87, 12.68], "Si29": [3.86, 8.01, 2.1], "Si30": [6.72, 10.51, 2.04], "Si31": [1.88, 3.67, 11.56], "Si32": [0.34, 7.57, 2.32], "Si33": [9.17, 1.96, 12.79], "Si34": [-0.16, 11.93, 12.04], "Si35": [11.81, 4.16, 3.79], "Si36": [11.49, 11.51, 5.07], "Si37": [4.67, 7.91, 6.55], "Si38": [4.39, 9.03, 12.04], "Si39": [8.19, 4.11, 3.07], "Si40": [12.5, 0.18, 13.74], "Si41": [10.13, 5.25, 2.48], "Si42": [8.06, 6.68, 6.09], "Si43": [12.2, 11.51, 8.49], "Si44": [4.94, 1.28, 12.44], "Si45": [5.82, 6.94, 2.85], "Si46": [11.76, 8.56, 2.05], "Si47": [3.49, 1.24, 7.74], "Si48": [12.86, 10.42, 6.53], "Si49": [2.13, 8.8, 3.48], "Si50": [4.09, 4.81, 7.74], "Si51": [0.27, 3.99, 9.92], "Si52": [10.41, 1.86, 6.83], "Si53": [8.4, 12.63, 4.33], "Si54": [4.06, 0.86, 1.24], "Si55": [4.13, 2.96, 9.12], "Si56": [2.16, 11.14, 3.13], "Si57": [11.66, 10.28, 11.78], "Si58": [3.2, 1.82, 10.97], "Si59": [9.65, 11.39, 11.03], "Si60": [8.19, 2.1, 1.83], "Si61": [9.29, 10.64, 5.35], "Si62": [12.92, 6.66, 6.15], "Si63": [7.93, 10.28, 7.26], "Si64": [2.73, 12.19, 5.11], "Si65": [2.14, 2.15, 1.92], "Si66": [11.53, 8.44, 6.44], "Si67": [5.99, 1.26, 2.61], "Si68": [8.57, 4.48, 5.44], "Si69": [9.81, 7.54, 2.93], "Si70": [4.99, 3.13, 3.77], "Si71": [2.37, 1.36, 5.71], "Si72": [12.83, 5.73, 11.02], "Si73": [12.43, 1.98, 10.42], "Si74": [5.23, -0.26, 7.78], "Si75": [5.17, 6.72, 8.61], "Si76": [2.31, 5.3, 4.46], "Si77": [9.01, 5.41, 10.06], "Si78": [5.91, 6.49, 5.19], "Si79": [4.71, 6.88, 11.03], "Si80": [10.44, 12.11, 1.43], "Si81": [8.86, 3.09, 10.56], "Si82": [7.68, 8.29, 2.01], "Si83": [2.53, 8.63, 5.81], "Si84": [12.07, 0.77, 5.63], "Si85": [1.17, 11.13, 0.08], "Si86": [5.72, 10.48, 10.77], "Si87": [12.0, 5.0, 7.45], "Si88": [2.26, 0.14, 9.44], "Si89": [2.01, 5.26, 6.81], "Si90": [0.98, 8.79, 9.16], "Si91": [11.07, 8.55, 13.23], "Si92": [10.83, 8.21, 8.66], "Si93": [13.64, 0.37, 9.13], "Si94": [0.28, 1.62, 6.76], "Si95": [6.03, 4.7, 2.34], "Si96": [8.15, 12.44, 7.97], "Si97": [8.72, 8.93, 13.18], "Si98": [7.16, 2.62, 9.05], "Si99": [13.9, 3.66, 7.83], "Si100": [7.25, 3.0, 6.71], "Si101": [10.15, 12.52, 9.06], "Si102": [5.03, 11.83, 5.49], "Si103": [3.26, 11.65, 1.11], "Si104": [13.64, 5.63, 4.15], "Si105": [1.68, 10.7, 6.53], "Si106": [2.15, 7.15, 0.7], "Si107": [6.26, 12.27, 3.56], "Si108": [11.16, 6.03, 9.39], "Si109": [1.09, 7.43, 11.05], "Si110": [5.42, 4.19, 5.86], "Si111": [6.36, -0.34, 11.52], "Si112": [8.05, 12.92, -1.04], "Si113": [10.74, 3.93, 5.87], "Si114": [11.54, 1.96, 12.63], "Si115": [8.63, 11.18, 14.0], "Si116": [6.75, 0.4, 9.36], "Si117": [1.17, 7.41, 7.2], "Si118": [12.38, 9.54, 9.73], "Si119": [8.54, 8.68, 8.9], "Al120": [8.01, 9.64, 10.96]}}, "gap_in_hse06_ev": 1.37, "gap_in_r2scan_ev": 0.99, "levels": [{"charges": "0/−1", "above_valence_edge_in_hse06_ev": 0.45, "below_conduction_edge_in_hse06_ev": 0.91, "above_valence_edge_in_r2scan_ev": 0.28, "notes_on_hse06": ["Here a carrier lies mainly on the film's atoms beyond the defect's first neighbours at charge 0, in a trap that the film has anyway or that the defect made."]}], "states_in_hse06": [{"charge": "0", "unpaired_electrons": 1, "carriers": "some trapped elsewhere in the film", "lowest_of_the_charges_tried_at_fermi_levels": "below 0.45 eV", "formation_energy_in_r2scan_ev": 0.41, "bonds_of_the_added_Al": "Si at 2.40, Si at 2.49, Si at 2.50, Si at 2.52 Å", "atoms_with_most_spin": [{"atom": "Si76", "spin": 0.58, "from_the_added_atom_angstrom": 9.8, "bonds": "Si at 2.34, Si at 2.34, Si at 2.35 Å"}], "unpaired_electrons_tried_in_either_method": [1], "starts": {"HSE06": 3, "r²SCAN": 11}, "largest_force_ev_per_angstrom": 0.019, "relaxed_positions_of_atoms_that_moved_over_0.15_angstrom": {"Si76": [2.04, 5.08, 4.61]}}, {"charge": "−1", "unpaired_electrons": 0, "lowest_of_the_charges_tried_at_fermi_levels": "above 0.45 eV", "formation_energy_in_r2scan_ev": 0.69, "correction_included_in_hse06_ev": 0.12, "bonds_of_the_added_Al": "Si at 2.40, Si at 2.49, Si at 2.50, Si at 2.52 Å", "unpaired_electrons_tried_in_either_method": [0], "starts": {"HSE06": 1, "r²SCAN": 10}, "largest_force_ev_per_angstrom": 0.026}], "converged_relaxations_on_16_vcpus": {"HSE06": {"count": 4, "median_seconds": 125, "longest_seconds": 140}, "r²SCAN": {"count": 21, "median_seconds": 34, "longest_seconds": 67}}}